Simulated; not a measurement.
{"formula": "ScAgGe", "space_group": "Pnma", "property": "Bader charges", "method": {"name": "r²SCAN, with Bader's analysis of the density", "program": "our DFT code", "known_error": "In our tests on over 100 crystals, our DFT code's and VASP's mean charges of an element differed by 0.01 e in the median, and by about 0.3 e at most, in perchlorates, where our DFT code's match a calculation with all the electrons."}, "notes": ["A Bader charge is not an oxidation state: in a salt it's usually smaller, and in an alloy it also counts how the atoms share the space.", "Our own script averages the atoms' charges, and gives any maximum of the density on a bond between two like atoms of a non-metal or metalloid to those atoms.", "Electrons between the atoms, as in an electride, count as an atom's unless the density has a maximum there."], "caution": "The crystal's structure or ground state is in some doubt; see the notes after the results.", "structure": {"cell": {"a": 6.835, "b": 4.07, "c": 7.944}, "sites": [["Sc", "4c", 0.0358, 0.25, 0.1814], ["Ag", "4c", 0.137, 0.25, 0.5558], ["Ge", "4c", 0.2362, 0.25, 0.872]], "relaxed_in": "r²SCAN", "starting_structure": "a calculated one from the Open Quantum Materials Database"}, "values": {"mean_charges_e": {"Sc": 1.57, "Ag": -0.44, "Ge": -1.14}, "mean_basin_volumes_Å3": {"Sc": 11.9, "Ag": 20.0, "Ge": 23.4}}, "ground_state": {"method": "r²SCAN", "program": "our DFT code", "energy_above_hull_meV_per_atom": 8, "magnetic_order": "none"}, "notes_on_the_results": {"notes": ["The remaining notes are on the crystal's structure and ground state.", "The crystal lies 8 meV per atom above another structure of this formula, one from the Materials Project in space group P-62m.", "The ground state's bands, in r²SCAN, touch or overlap only slightly, and that functional can close a real gap."]}, "run_times": {"this_property": ["Our DFT code, r²SCAN single point with Bader charges (12 atoms, 400 k-points): 93 s on 4 vCPUs (Intel Xeon)."]}}